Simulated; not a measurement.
{"formula": "Cs2Ca2NpO6", "space_group": "C2/m", "property": "band gap", "method": {"name": "HSE06, without phonons or spin–orbit coupling", "program": "dft", "known_error": "We have no test on such magnets, and in our tests on four magnetic dioxides of actinides HSE06 missed the measured gap by 0.3 eV on average."}, "notes": ["Spin–orbit coupling, which is left out, splits a partly filled f shell, and may change this gap markedly.", "Coordinates of k are in the reciprocal axes of the conventional cell.", "The remaining notes are on the crystal's structure and ground state.", "A partly filled 5f shell has several states in r²SCAN, and a calculation can end in one that is up to 0.1 eV per atom above the lowest, with another gap and another ranking of the magnetic orders.", "The ground state's moments on neptunium are the spins alone, without the orbital moments that spin–orbit coupling brings. The real moments on neptunium, and their order, may be quite different, or they may vanish.", "r²SCAN puts the filled 5f levels of neptunium too high and the empty ones too low, so the real gap may be much wider than r²SCAN's, as it was by 1.5 to 2 eV in our tests of three dioxides.", "r²SCAN can choose the wrong magnetic order, or give one to a crystal that really has none."], "caution": "The crystal's structure or ground state is in some doubt; see the notes after the results.", "values": {"band_gap_eV": 4.25, "gap_type": "direct", "valence_top_at": "Γ", "conduction_bottom_at": "Γ", "least_direct_gap_eV": 4.25, "band_gap_with_spin_orbit_eV": null}, "structure": {"cell": {"a": 6.058, "b": 10.318, "c": 7.24, "beta": 107.51}, "sites": [["Cs", "4g", 0, 0.1709, 0], ["Ca", "4h", 0, 0.3353, 0.5], ["Np", "2c", 0, 0, 0.5], ["O", "4i", 0.2352, 0, 0.3413], ["O", "8j", 0.2011, 0.1501, 0.658]], "relaxed_in": "r²SCAN", "starting_structure": "a calculated one from the Alexandria database"}, "ground_state": {"method": "r²SCAN", "program": "dft", "energy_above_hull_meV_per_atom": 50, "band_gap_eV": 2.21, "band_gap_with_spin_orbit_eV": 1.9, "magnetic_order": "ferromagnetic", "kind_of_order_is_decided_in_this_method": false}, "notes_on_the_results": {"notes": ["Both edges belong to the majority spin.", "The valence bands are as high at the zone-boundary point k = (0, 1, 0), to within 0.01 eV.", "HSE06 with spin–orbit coupling isn't set up here for magnets. The change that the coupling makes in r²SCAN would leave a gap of 3.94 eV, but what it does to this partly filled shell there needn't hold in HSE06.", "The remaining notes are on the crystal's structure and ground state.", "The magnetic order is undecided, since the lowest states are too close to rank with confidence."]}, "run_times": {"this_property": ["HSE06 single point with band energies, 2 runs (11 atoms, 36 k-points, bands at 6 k-points, spin-polarised): 2.4 to 3.9 min each on 16 vCPUs (Intel Xeon).", "PBEsol+U single point, 2 runs (11 atoms, 18 k-points, spin-polarised): 11 to 14 s each on 4 vCPUs (Intel Xeon).", "PBEsol+U search for the lowest filling of the orbitals (11 atoms, 18 k-points, spin-polarised, light settings): 1.7 min on 4 vCPUs (Intel Xeon).", "Together these used 1.8 vCPU-hours."]}}